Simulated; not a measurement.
{"material": "amorphous B₄₅Si₃₉H₁₆ at 1.946 g/cm³", "nominal_atomic_percent": {"B": 45.0, "H": 16.0, "Si": 39.0}, "how_its_cells_were_made": "Learned potentials (NEPs) cooled 6 melts of about 113 atoms (starting temperature 2200 to 2600 K) at 4.9 to 20 K/ps, at the stated density. Of several coolings of each, the amorphous one of lowest energy was annealed by the learned potential PET-MAD. The amorphous ones were 6 from NEP89. VASP, in r²SCAN+rVV10 without spin, then relaxed each glass's atoms at 0 K. Springs hindered gas molecules from forming while it was hot. The density is an input. So fast a quench leaves far more dangling bonds than a real film has, and the composition may really crystallise or unmix.", "cell": "Number 5 of 6. One cell's values scatter about the glass's.", "atoms_in_the_cell": {"B": 52, "H": 18, "Si": 45}, "structure": {"method": "A learned potential's quench, last relaxed in r²SCAN+rVV10 by our DFT code.", "cubic_cell_side_angstrom": 11.631, "positions_angstrom": {"B": [[9.09, 3.61, 4.14], [7.09, 7.83, 7.25], [1.33, 4.42, 7.75], [5.04, 10.61, 4.66], [9.3, 6.34, 9.96], [5.11, 0.19, 3.28], [8.98, 8.06, 9.8], [10.97, 1.56, 8.21], [11.51, 4.51, 8.79], [6.17, 8.95, 3.79], [5.72, 3.34, 7.35], [4.8, 8.14, 3.07], [2.56, 3.33, 8.56], [1.73, 2.91, 6.98], [7.74, 6.2, 7.28], [6.48, 3.25, 2.48], [9.04, 1.12, 1.94], [11.55, 3.19, 7.39], [7.02, 10.04, 9.27], [0.76, 1.47, 7.18], [7.88, 8.75, 8.6], [7.7, 6.94, 9.03], [4.65, 8.82, 4.72], [6.38, 10.62, 3.21], [9.87, 8.02, 6.64], [5.3, 10.89, 1.77], [8.69, 5.48, 8.49], [10.87, 7.27, 7.78], [3.71, 11.44, 2.23], [7.46, 3.99, 3.83], [2.66, 10.27, 3.07], [11.44, 1.82, 9.91], [8.38, 8.94, 6.91], [0.84, 0.89, 8.86], [5.78, 9.25, 2.09], [3.49, 5.31, 5.08], [10.6, 7.37, 9.51], [5.02, 5.93, 5.37], [3.25, 8.69, 3.5], [9.57, 6.17, 6.98], [0.08, 3.5, 10.29], [10.44, 5.84, 8.71], [6.3, 5.21, 4.48], [6.5, 4.96, 2.76], [1.46, 4.3, 9.53], [1.58, 2.38, 9.86], [3.51, 11.52, 3.95], [8.32, 7.41, 6.09], [10.56, 3.04, 9.01], [3.31, 9.96, 4.71], [2.22, 1.66, 8.18], [3.92, 9.55, 1.89]], "H": [[10.9, 3.54, 6.38], [2.37, 7.84, 3.47], [0.58, 9.52, 5.73], [2.92, 0.79, 4.47], [3.16, 0.58, 1.51], [0.92, 11.37, 9.16], [11.5, 2.17, 3.25], [2.36, 5.53, 0.39], [0.4, 7.32, 7.45], [0.68, 0.74, 6.24], [2.65, 9.97, 5.71], [11.51, 7.62, 10.25], [8.19, 9.97, 6.33], [2.27, 2.06, 10.79], [10.96, 1.16, 10.81], [2.02, 5.16, 10.14], [10.07, 0.86, 7.87], [1.49, 10.35, 2.85]], "Si": [[5.13, 0.08, 6.37], [3.11, 9.59, 9.13], [0.41, 7.22, 2.36], [7.94, 7.86, 4.08], [3.94, 7.26, 9.95], [9.74, 11.44, 0.58], [2.8, 3.36, 5.26], [8.77, 8.87, 0.01], [7.66, 3.72, 11.09], [9.59, 9.55, 3.67], [10.03, 4.97, 5.35], [11.06, 8.72, 5.24], [5.09, 1.23, 9.91], [1.89, 5.96, 6.38], [7.92, 10.97, 10.84], [6.1, 0.38, 0.26], [6.81, 8.01, 0.84], [3.68, 0.16, 8.29], [4.83, 2.39, 5.88], [2.87, 4.33, 3.1], [10.5, 9.18, 1.55], [3.51, 9.08, 11.47], [7.86, 6.36, 2.11], [8.28, 11.59, 3.46], [5.17, 7.74, 6.42], [9.16, 5.41, 0.21], [7.37, 2.18, 7.4], [4.77, 6.11, 3.34], [5.92, 1.97, 3.9], [4.56, 3.41, 9.01], [6.22, 6.87, 10.43], [1.37, 5.3, 1.48], [10.23, 2.66, 2.61], [7.42, 2.09, 1.13], [6.37, 4.97, 6.55], [5.41, 4.62, 10.94], [4.86, 4.13, 1.68], [11.08, 4.04, 0.66], [10.07, 9.26, 8.39], [6.44, 0.09, 8.33], [8.61, 3.48, 8.96], [0.13, 6.55, 4.63], [8.11, 1.92, 5.04], [5.38, 9.24, 10.14], [3.18, 7.6, 7.72]]}}, "density": {"method": "It's an input.", "g_per_cm3": 1.95}, "pressure": {"method": "The static pressure at that density, in r²SCAN+rVV10 by our DFT code.", "known_error": "It was within 1.5 GPa of VASP's in 19 films. It depends on the quench, and isn't a prediction of a deposited film's stress.", "gpa": -3.3}, "thermal_conductivity": {"method": "Calculated by the harmonic theory of Allen and Feldman, in r²SCAN+rVV10 without spin, by our plane-wave PAW DFT code. That relaxed the cell's atoms again at its volume, to 0.003 eV/Å, and found its force constants by perturbation theory, at 500 eV and the k-point (¼, ¼, ¼). They were interpolated to 4×4×4 wavevectors. The long-ranged forces of the Born charges are left out in this cell, where the filled and empty levels at that k-point, which may be a defect's, lie within 0.5 eV, and the levels there are smeared by 0.05 eV. A mode's diffusivity sums its couplings to the others by the heat flux, and we gave that sum's delta function a Gaussian's standard deviation of 1.4 meV, which is four spacings of the lower half of the modes. The modes have Bose–Einstein statistics, and the structure is frozen at every temperature. Anharmonicity, the long free paths of sound waves, any electrons' heat and a film's interfaces are left out.", "known_error": "It failed its check, and can read far too low. For 17 films of silicon nitride, silicon and carbon at room temperature, it gave a median 0.7 of the measured value, and 0.4 to 1.0 for eight in ten. It told them apart no better than one constant does. Hydrogenated silicon came out at a third of the measured value, and a bulk diamond-like carbon at under a tenth. Three carbon films read 0.8 to 1.5 at room temperature, and 0.4 to 0.9 at 100 K.", "cautions": ["Some of these results are doubtful; see the notes after them."], "at_300_k_w_per_m_k": 0.51, "along_x_y_and_z_at_300_k_w_per_m_k": [0.4, 0.485, 0.645], "by_temperature_w_per_m_k": {"100 K": 0.296, "150 K": 0.393, "200 K": 0.451, "250 K": 0.486, "300 K": 0.51, "400 K": 0.538, "500 K": 0.552, "600 K": 0.561}, "notes_on_the_results": {"cautions": ["In this cell, halving or doubling the Gaussian changes the value at 100 K by 12%."]}}, "run_times": ["r²SCAN+rVV10 relaxation, perturbation theory and Allen–Feldman sums in our DFT code (115 atoms): 729 s on 16 vCPUs (AMD EPYC)."]}